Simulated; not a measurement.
{"formula": "C3H2N6O2", "space_group": "P2_12_12_1", "property": "electric field gradients and quadrupole couplings", "method": {"name": "r²SCAN+rVV10", "program": "dft", "known_error": "In our tests on 74 crystals, 83 quadrupole couplings of various elements lay typically 10% from the measured ones, and within 25% four times in five, though small ones can be far off."}, "notes": ["The gradients are for atoms at rest. Vzz is the tensor's principal value of largest size. A coupling is the size of eQVzz/h, for the isotope's tabulated quadrupole moment Q (Stone, IAEA, INDC(NDS)-0833, 2021). A site's number counts its element's sites in the structure's order.", "Our tests had no ²H, and no ¹⁴N in a molecule. Where water or a CH₃, NH₃ or NH₄ group turns, a measured coupling is an average, and can be far smaller.", "The remaining notes are on the crystal's structure and ground state.", "In a crystal of molecules, the gap in r²SCAN+rVV10 was typically 35 to 45% narrower than by G₀W₀ in our tests."], "caution": "Some of these results are doubtful; see the notes after them.", "values": {"sites": {"C1": {"Vzz_1e21_V_per_m2": -3.36, "asymmetry": 0.13}, "C2": {"Vzz_1e21_V_per_m2": 3.89, "asymmetry": 0.81}, "C3": {"Vzz_1e21_V_per_m2": 1.09, "asymmetry": 0.07}, "H1": {"Vzz_1e21_V_per_m2": 2.49, "asymmetry": 0.08, "isotope": "2H", "quadrupole_coupling_size_MHz": 0.172, "highest_NQR_line_MHz": 0.132}, "H2": {"Vzz_1e21_V_per_m2": 2.53, "asymmetry": 0.07, "isotope": "2H", "quadrupole_coupling_size_MHz": 0.175, "highest_NQR_line_MHz": 0.134}, "O1": {"Vzz_1e21_V_per_m2": -22.7, "asymmetry": 0.61, "isotope": "17O", "quadrupole_coupling_size_MHz": 14.1, "highest_NQR_line_MHz": 3.97}, "O2": {"Vzz_1e21_V_per_m2": -22.3, "asymmetry": 0.64, "isotope": "17O", "quadrupole_coupling_size_MHz": 13.8, "highest_NQR_line_MHz": 3.88}, "N1": {"Vzz_1e21_V_per_m2": -9.4, "asymmetry": 0.55, "Vzz_axis": "at 46° to its shortest bond (to N)", "isotope": "14N", "quadrupole_coupling_size_MHz": 4.65, "highest_NQR_line_MHz": 4.13}, "N2": {"Vzz_1e21_V_per_m2": -9.68, "asymmetry": 0.19, "Vzz_axis": "at 63° to its shortest bond (to N)", "isotope": "14N", "quadrupole_coupling_size_MHz": 4.79, "highest_NQR_line_MHz": 3.81}, "N3": {"Vzz_1e21_V_per_m2": -1.39, "asymmetry": 0.35, "Vzz_axis": "at 62° to its shortest bond (to O)", "isotope": "14N", "quadrupole_coupling_size_MHz": 0.686, "highest_NQR_line_MHz": 0.574}, "N4": {"Vzz_1e21_V_per_m2": -8.17, "asymmetry": 0.24, "Vzz_axis": "towards a neighbouring C", "isotope": "14N", "quadrupole_coupling_size_MHz": 4.04, "highest_NQR_line_MHz": 3.27}, "N5": {"Vzz_1e21_V_per_m2": -9.17, "asymmetry": 0.42, "Vzz_axis": "at 66° to its shortest bond (to N)", "isotope": "14N", "quadrupole_coupling_size_MHz": 4.53, "highest_NQR_line_MHz": 3.88}, "N6": {"Vzz_1e21_V_per_m2": -6.1, "asymmetry": 0.58, "Vzz_axis": "at 90° to its shortest bond (to N)", "isotope": "14N", "quadrupole_coupling_size_MHz": 3.02, "highest_NQR_line_MHz": 2.7}}}, "structure": {"cell": {"a": 5.36, "b": 6.027, "c": 17.324}, "sites": [["C", "4a", 0.045, 0.0244, 0.4607], ["C", "4a", 0.2202, 0.052, 0.9282], ["C", "4a", 0.2334, 0.0541, 0.2338], ["H", "4a", 0.0617, 0.9788, 0.9586], ["H", "4a", 0.2093, 0.2331, 0.9317], ["O", "4a", 0.0791, 0.4479, 0.3469], ["O", "4a", 0.2338, 0.1324, 0.1056], ["N", "4a", 0.008, 0.8697, 0.8207], ["N", "4a", 0.0496, 0.8442, 0.7471], ["N", "4a", 0.1211, 0.0429, 0.1584], ["N", "4a", 0.1437, 0.578, 0.0137], ["N", "4a", 0.1316, 0.9627, 0.2954], ["N", "4a", 0.2007, 0.9857, 0.8476]], "relaxed_in": "r²SCAN+rVV10", "starting_structure": "a measured one from the Crystallography Open Database"}, "ground_state": {"method": "r²SCAN+rVV10", "program": "dft", "energy_above_hull_meV_per_atom": 635, "magnetic_order": "none"}, "notes_on_the_results": {"notes": ["By Löwdin's projections, N1's p orbital along the axis of Vzz holds 1.47 electrons, and the two across it 1.03 each on average; N2's p orbital along the axis of Vzz holds 1.55 electrons, and the two across it 1.08 each on average; N5's p orbital along the axis of Vzz holds 1.54 electrons, and the two across it 1.09 each on average. These counts move charge from anions to cations, so they compare only between sites with like neighbours, and to about 0.03 electron. In our tests such counts followed large changes of a gradient, but not always those of about 10%.", "Where the asymmetry is near 1, Vzz's sign and axis say little."]}, "run_times": {"this_property": ["r²SCAN+rVV10 single point with electric field gradients (52 atoms, 72 k-points): 29 s on 16 vCPUs (Intel Xeon).", "r²SCAN+rVV10 single point (52 atoms, 72 k-points): 46 s on 16 vCPUs (Intel Xeon).", "Together these used 20 vCPU-minutes."]}}